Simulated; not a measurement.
{"formula": "PtHg", "space_group": "P4/mmm", "property": "sound speeds, the Debye temperature, and rough estimates of the thermal conductivity", "method": {"name": "Christoffel's equation for sound, starting from the crystal as relaxed in optB88-vdW", "program": "VASP 6.6.1", "run_in": "optB88-vdW", "by_quantity": ["Debye temperature, longitudinal speed of sound, transverse speed of sound: optB88-vdW, from the elastic constants"], "in_general": "The elastic constants, from strained cells in the ground state's own method, give the speeds and the Debye temperature. Cahill's model gives the conductivity of a glass, and Slack's formula a rough one for the crystal, with no scattering calculated and the anharmonicity guessed from Poisson's ratio. In our test on 51 measured crystals, with r²SCAN's elastic constants, Slack's was typically off by a factor of 2.6, either way. The ground state's own program gives the stresses. Our own scripts fit the elastic constants to them, and apply the published formulas."}, "structure": {"cell": {"a": 3.027, "c": 3.957}, "sites": [["Pt", "1a", 0, 0, 0], ["Hg", "1d", 0.5, 0.5, 0.5]], "relaxed_in": "optB88-vdW", "starting_structure": "a measured one from the Crystallography Open Database"}, "values": {"longitudinal_sound_speed_of_a_polycrystal_in_km/s": 3.22, "shear_sound_speed_of_a_polycrystal_in_km/s": 1.31, "Debye_mean_of_the_sound_speeds_in_km/s": 1.47, "highest_sound_speed_in_any_direction_in_km/s": 3.38, "lowest_sound_speed_in_any_direction_in_km/s": 1.05, "acoustic_impedance_of_a_polycrystal_in_MRayl": 58.4, "Debye_temperature_from_the_elastic_constants_in_K": 167, "least_lattice_thermal_conductivity_at_300_K_by_Cahill's_model_in_W/(m_K)": 0.45, "lattice_thermal_conductivity_at_300_K_by_Slack's_formula_in_W/(m_K)": null}, "notes_on_the_results": {"notes": ["Sound, from the elastic constants by VASP's optB88-vdW: in a polycrystal 3.22 km/s lengthwise and 1.31 in shear, from a bulk modulus of 147 GPa, a shear modulus of 31.0 GPa and a density of 18.12 g/cm³. Its acoustic impedance is 58.4 MRayl.", "The three waves' speeds in km/s are 3.38, 1.32 and 1.05 along a; 3.19, 1.32 and 1.32 along c. Over all directions they range from 1.05 to 3.38.", "Debye temperature: 167 K, from a mean speed of 1.47 km/s, which is over the single crystal's directions and weights the slowest waves most.", "Cahill's model gives 0.45 W/(m K) at 300 K for the conductivity that its lattice would have as a glass, which is roughly the least that it could have.", "In optB88-vdW it is a metal, whose electrons carry and scatter heat, so Slack's estimate is left out."]}, "run_times": {"this_calculation": ["The learned potential PET-OMat, finite-difference Hessian to precondition DFT's relaxation, 4 runs (2 atoms): 1 s each on 4 vCPUs (Intel Xeon), summing to 4 s.", "VASP, optB88-vdW relaxation in a fixed cell for the elastic constants, 4 runs (2 atoms, 15,309 k-points, 1 step): 3.8 to 22 min each on 16 vCPUs, summing to 49 min.", "Together these used 13 vCPU-hours."]}}